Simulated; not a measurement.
{"formula": "RbZn2(SeO3)2(OH)", "space_group": "P-1", "property": "spin–orbit splittings at the band edges", "method": {"name": "r²SCAN with spin–orbit coupling", "program": "dft", "known_error": "In our tests on 11 semiconductors with no atom heavier than tellurium, r²SCAN's split-off energies were typically 5% under the measured ones (in Carrier and Wei, arXiv:cond-mat/0403409), while its gaps are usually too narrow, and its spin splittings have had only one test against measurement (Sakano et al., arXiv:1205.3005)."}, "notes": ["The bands, and so the gap, were made self-consistent with spin–orbit coupling, with no atom moved.", "The crystal has an inversion, which with time reversal keeps every level twofold, so no band's spins are split.", "Coordinates of k are in the reciprocal axes of the conventional cell.", "The remaining notes are on the crystal's structure and ground state.", "The gap in r²SCAN is typically 20 to 30% too narrow, by our tests."], "values": {"r²SCAN_gap_without_the_coupling_eV": 4.73, "r²SCAN_gap_with_the_coupling_eV": 4.72, "valence_top_at": "zone-boundary point k = (0, 0.5, −0.5)", "conduction_bottom_at": "near k = (0.37, 0.23, −0.15)", "valence_spin_splitting_meV": 0, "valence_spin_splitting_coefficient_α_eV_Å": 0, "conduction_spin_splitting_meV": 0, "conduction_spin_splitting_coefficient_α_eV_Å": 0}, "structure": {"cell": {"a": 4.903, "b": 7.371, "c": 11.818, "alpha": 89.73, "beta": 102.07, "gamma": 108.9}, "sites": [["Rb", "2i", 0.0352, 0.3731, 0.2098], ["Zn", "2i", 0.3007, 0.0069, 0.1434], ["Zn", "2i", 0.4203, 0.7043, 0.5753], ["H", "2i", 0.4074, 0.9714, 0.3478], ["Se", "2i", 0.1429, 0.2557, 0.5966], ["Se", "2i", 0.3701, 0.262, 0.9257], ["O", "2i", 0.1338, 0.0387, 0.8774], ["O", "2i", 0.1974, 0.2956, 0.4604], ["O", "2i", 0.2221, 0.7624, 0.4257], ["O", "2i", 0.3147, 0.4793, 0.6655], ["O", "2i", 0.3097, 0.7533, 0.1022], ["O", "2i", 0.4261, 0.251, 0.0727], ["O", "2i", 0.4703, 0.0871, 0.3065]], "relaxed_in": "r²SCAN", "starting_structure": "a calculated one from the Materials Project"}, "ground_state": {"method": "r²SCAN", "program": "dft", "energy_above_hull_meV_per_atom": 0, "magnetic_order": "none"}, "notes_on_the_results": {"notes": ["Without the coupling, neither edge is a threefold level that lies clear of the other bands, so no split-off energy is given."]}, "run_times": {"this_property": ["r²SCAN+SOC single point with band energies (26 atoms, 24 k-points, with a search for the band edges over many further k-points): 35 s on 16 vCPUs (AMD EPYC)."]}}